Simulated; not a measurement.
{"material": "amorphous Si₈₁Sr₁₉ oxide", "family": "silicate, aluminate and oxynitride glasses", "design": {"Al": 0, "Mg": 0, "Sr": 19, "La": 0, "Y": 0, "Sc": 0, "Ta": 0, "Ti": 0, "nitrogen": 0}, "nominal_atomic_percent": {"Si": 28.83, "Sr": 6.76, "O": 64.41}, "method": "A learned potential (a NEP fitted to r²SCAN) cooled 16 melts of about 399 atoms from 4010 K at 7 K/ps in LAMMPS. Anions were kept from pairing in the melts, and any percentage of N in the name is of the anions. The densities and neighbours are the potential's, at 300 K, over the 16 that stayed amorphous. The mean coordination counts the anions around a cation, which lie within 2.1 Å of Si and 3.3 Å of Sr. The neighbours are counted in the same way. The rest are means over small cells, which the potential quenched faster. r²SCAN in the DFT code relaxed the atoms without spin, in a cell whose volume the potential had set, and HSE06 was run on the result. A gap lies between a cell's highest filled and lowest empty levels at Γ, so tail and defect states count. The formation energy is from the elements' crystals and O₂ and N₂ molecules, with no correction. The quench is many orders of magnitude faster than any real melt's, and the glass has no hydrogen or pores, so a deposited film may be denser or lighter. This composition may crystallise or unmix when it is really melted.", "check_against_measurements": {"summary": "This method's density was compared with 56 measurements on bulk silicate, aluminate and oxynitride glasses, of which 23 were new after the potential's last refit. It was 4% low on average and 11% low at worst, in the only glass with Ta, and a change between two glasses was off by 3.7% (root mean square). Only one glass had Ti, and every one with nitrogen also had Mg, Sr, Sc, Y or La. The number density is the same quantity over the known mean mass, so it has the same errors. No deposited film was compared, and nor was any gap, formation energy or coordination number.", "properties": {"density": {"bar": "met", "least_change_taken_as_resolved": "8%"}, "number density": {"bar": "met", "least_change_taken_as_resolved": "8%"}}}, "density_g_per_cm3": {"mean": 2.669, "standard_error": 0.011}, "atoms_per_nm3": {"mean": 66.055, "standard_error": 0.265}, "mean_coordination": {"mean": 4.497, "standard_error": 0.009}, "formation_energy_ev_per_atom": {"mean": -2.988, "standard_error": 0.007}, "r2scan_gap_ev": {"mean": 4.341, "standard_error": 0.14}, "hse06_gap_ev": {"mean": 5.384, "standard_error": 0.151}, "each_glass_density_g_per_cm3": [2.741, 2.692, 2.656, 2.652, 2.652, 2.724, 2.649, 2.565, 2.667, 2.646, 2.629, 2.673, 2.715, 2.714, 2.65, 2.674], "neighbours": {"Si": {"O": {"number": 4.007, "distance_angstrom": 1.629}}, "Sr": {"O": {"number": 6.588, "distance_angstrom": 2.678}}}, "small_cells": {"asked": 6, "relaxed": 6, "with_hse06": 6, "whose_relaxation_ended_early": 0, "with_crystalline_order": 0}, "run_times": ["a learned potential's quench at 7 K/ps in LAMMPS, 4 melts to a run, 4 runs (399 atoms): 4,947 to 5,029 s each on 4 vCPUs (AMD EPYC).", "a learned potential's quench of 6 small cells in LAMMPS (79 atoms): 278 s on 4 vCPUs (AMD EPYC).", "r²SCAN relaxation, 6 runs (79 to 81 atoms): 33 to 74 s each on 16 vCPUs (AMD EPYC, Intel Xeon).", "r²SCAN single point, 6 runs (79 to 81 atoms): 6 to 11 s each on 16 vCPUs (AMD EPYC, Intel Xeon).", "HSE06 single point, 6 runs (79 to 81 atoms): 20 to 70 s each on 16 vCPUs (AMD EPYC, Intel Xeon)."]}